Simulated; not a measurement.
{"formula": "Bi3PtO7", "space_group": "C222_1", "property": "orbital make-up of the electronic states", "method": {"name": "r²SCAN, with Löwdin's projections of the states", "program": "our DFT code", "known_error": "In our tests on 61 crystals, our DFT code and VASP agreed within 0.05 eV on a centre and 1 point on a share nine times in ten, but another choice of orbitals often changes a share by 10 to 60% of itself, and typically moves a centre by 0.1 eV, or by 0.3 for an early metal's d and 0.7 for a metal's p."}, "notes": ["Our DFT code projects the states on free atoms' orbitals, made orthogonal by Löwdin's method, and our own script averages over energy, so counts and shares are approximate.", "A shell's centre is the mean energy of the middle 80% of its filled states, over all its element's atoms, and its marks are the means around their 10% and 90% points. Its count includes its share of the bonds, so a formally empty shell has one too.", "What a shell has below the lowest energy that is counted, as in the 2s bands of N, O and F, is left out, so its count can be short.", "Energies are from the Fermi level, and states are counted down to −12 eV, or −17 for Bi 6s. A shell may have gaps between its marks, so its centre is a mean and needn't be a level. Weight in a distant band can pull a mark far out, and the centre too.", "Densities of states are of both spins, and are converged to about 5%, except beside narrow peaks and in dips. Those at the Fermi level are averaged over about 0.1 eV, so beside a steep edge they take in its tail.", "The rest of the states lies in shells that aren't named, such as most elements' outer s, or in no orbital, as between the atoms. Most metals' empty p shells aren't projected on, so their neighbours' counts and shares take in part of that weight.", "These states are calculated without spin–orbit coupling, which would split Bi 6p and Pt 5d."], "values": {"filled_shells": {"Bi 6s": {"electrons_per_atom": 1.8, "centre_eV": -8.98, "lower_mark_eV": -10.8, "upper_mark_eV": -1.1}, "Bi 6p": {"electrons_per_atom": 1.3, "centre_eV": -4.56, "lower_mark_eV": -6.6, "upper_mark_eV": -2.2}, "Pt 5d": {"electrons_per_atom": 7.5, "centre_eV": -4.44, "lower_mark_eV": -7.2, "upper_mark_eV": -1.1}, "O 2p": {"electrons_per_atom": 4.9, "centre_eV": -3.67, "lower_mark_eV": -7.1, "upper_mark_eV": -1.3}}, "states_at_the_fermi_level_per_eV_per_atom": 0.3, "mean_states_per_eV_per_atom_in_ranges_from_the_fermi_level": {"−1.5 to 0 eV": 0.35, "−0.3 to 0 eV": 0.38, "0 to 0.3 eV": 0.26, "0 to 1.5 eV": 0.081}, "shares_at_the_fermi_level_percent": {"O 2p": 64, "Bi 6s": 17, "Pt 5d": 14, "Bi 6p": 2, "the rest": 3}, "states_at_the_fermi_level_per_eV_per_atom_of_its_element": {"Bi 6s": 0.19, "Bi 6p": 0.022, "Pt 5d": 0.46, "O 2p": 0.3}}, "structure": {"cell": {"a": 7.78, "b": 10.632, "c": 7.522}, "sites": [["Bi", "4a", 0.024, 0, 0], ["Bi", "8c", 0.2353, 0.2652, 0.755], ["Pt", "4a", 0.4988, 0, 0], ["O", "4b", 0, 0.1359, 0.25], ["O", "4b", 0, 0.5662, 0.25], ["O", "4b", 0, 0.858, 0.25], ["O", "8c", 0.1859, 0.3731, 0.03], ["O", "8c", 0.1977, 0.3782, 0.4722]], "relaxed_in": "r²SCAN", "starting_structure": "a calculated one from the Alexandria database"}, "ground_state": {"method": "r²SCAN", "program": "our DFT code", "energy_above_hull_meV_per_atom": 50, "magnetic_order": "none"}, "notes_on_the_results": {"notes": ["Within 1.5 eV of the Fermi level the density of states, per eV and atom and averaged over about 0.1 eV, is highest (0.68) at the lower end of that range. Unaveraged, it is under 0.002, as in a gap or a very light band, from about +0.48 to +1.18 eV.", "The remaining notes are on the crystal's structure and ground state.", "The ground state's Fermi level lies about 0.4 eV below a gap of about 0.7 eV, with 2 holes between them for every 22 atoms."]}, "run_times": {"this_property": ["Our DFT code, r²SCAN single point with density of states (22 atoms, 180 k-points, 1,089-point k-mesh for the density of states): 97 s on 16 vCPUs (AMD EPYC)."]}}